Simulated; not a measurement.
{"formula": "KHoW2O8", "space_group": "C2/c", "property": "elastic stiffness", "method": {"name": "r²SCAN, from the stresses under strains of about 1% with the atoms relaxed, at 0 K", "program": "our DFT code", "known_error": "In our tests of r²SCAN on semiconductors and insulators without moments, the bulk modulus was typically 6% from the measured one (167 crystals), and the shear modulus 4%, mostly too high (57)."}, "notes": ["The constants are the independent ones, in Voigt's notation, with x along a and y in the plane of a and b.", "The first three moduli are a polycrystal's, as Hill's means of Reuss's and Voigt's bounds, and they give the sound speeds and the Debye temperature. The hydrostatic bulk modulus is a single crystal's, in the limit of zero pressure. The minimum conductivity is Cahill's estimate of what vibrations alone would carry in the same solid fully disordered, at high temperature, and isn't the crystal's.", "An elastically stable crystal can still have unstable vibrations.", "With 4f held in the core, any softening from those electrons' order or their response to a strain is left out. In our tests on 19 such crystals of trivalent lanthanides, eight of them elements, the bulk modulus was typically 4% from the measured one.", "The values leave out spin–orbit coupling.", "The remaining notes are on the crystal's structure and ground state.", "Ho is calculated as trivalent, with its 4f electrons held in the core, so their moment and levels are left out. Its PAW file is pslibrary's, regenerated with an added f projector that was set by agreement with VASP.", "The gap in r²SCAN is usually too narrow, but the 4f levels that are left out, above all Pr's and Tb's, can really lie inside a wide gap, and make the real one narrower still.", "The ground state's values with spin–orbit coupling are our DFT code's without it, plus the changes that VASP finds in r²SCAN, since our DFT code can't add it with our PAW files that hold 4f electrons in the core."], "values": {"bulk_modulus_GPa": 106, "shear_modulus_GPa": 45.8, "young_modulus_GPa": 120, "poisson_ratio": 0.31, "elastically_stable": true, "elastic_constants_GPa": {"C11": 139, "C12": 64.1, "C13": 78.4, "C22": 184, "C23": 94.4, "C33": 179, "C44": 63.1, "C55": 60.1, "C66": 35.2, "C15": -4.2, "C25": 10.9, "C35": 22.0, "C46": -18.0}, "density_g_per_cm3": 7.43, "hydrostatic_bulk_modulus_GPa": 104, "bulk_modulus_bounds_GPa": [104, 108], "shear_modulus_bounds_GPa": [42.3, 49.3], "universal_anisotropy_index": 0.88, "bulk_over_shear_modulus": 2.32, "young_moduli_along_x_y_z_GPa": [97.3, 129, 107], "linear_compressibilities_along_x_y_z_per_TPa": [4.66, 2.73, 2.22], "longitudinal_sound_speed_km_per_s": 4.74, "transverse_sound_speed_km_per_s": 2.48, "mean_sound_speed_km_per_s": 2.78, "debye_temperature_K": 351, "minimum_lattice_thermal_conductivity_W_per_m_K": 0.98}, "structure": {"cell": {"a": 10.626, "b": 10.318, "c": 7.532, "beta": 130.8}, "sites": [["K", "4e", 0, 0.2006, 0.25], ["Ho", "4e", 0, 0.7721, 0.25], ["W", "8f", 0.1971, 0.5005, 0.7362], ["O", "8f", 0.0235, 0.3914, 0.9701], ["O", "8f", 0.1252, 0.0816, 0.6883], ["O", "8f", 0.1916, 0.4238, 0.444], ["O", "8f", 0.2248, 0.1579, 0.1243]], "relaxed_in": "r²SCAN", "starting_structure": "a calculated one from the Materials Project"}, "ground_state": {"method": "r²SCAN", "program": "our DFT code", "energy_above_hull_meV_per_atom": 0, "magnetic_order_without_4f_moments": "none"}, "run_times": {"this_property": ["Our DFT code, r²SCAN relaxation in a fixed cell for the elastic constants, 9 runs (24 atoms, 60 k-points): from 9 s (1 step) to 30 s (6 steps) on 16 vCPUs (AMD EPYC), summing to 3.2 min."]}}